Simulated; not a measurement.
{"material": "amorphous SiO₂/largely crystalline HfO₂ with an oxide layer of Cs, at 3.6×10¹⁴ cations/cm²", "family": "thinner and thicker dipole layers between amorphous silica and largely crystalline hafnia", "design": {"dopant": "Cs", "codopant": null, "share": 50, "cations": 4}, "added_cations_1e14_per_cm2": {"Cs": 3.63}, "method": "Learned potentials made this structure. NEP89 quenched the two films, and PET-MAD relaxed them, and then, with every mass set to 25 u, melted the middle of the stack at 5000 K, held it at 3200 K for 4.5 ps, cooled it to 1400 K in 9 ps and then to 100 K, and relaxed it. r²SCAN at 500 eV (PAW, Γ point, dipole correction) then relaxed it for up to 12 steps, towards 0.12 eV/Å. Atoms tagged 0 stayed where the potentials put them, and those tagged 2 moved as one body. The undoped stacks' and crystalline oxides' values were calculated beforehand in the DFT code, with the same PAW files. A threshold shift is the vacuum step of a blank, which is the same stack with a layer of HfO₂, less this stack's. The blank's layer has as many cations as this one. What HSE06 adds to the blank is taken from a blank with eight. No cell was tested for whether bonds still join the silica to the hafnia.", "check_against_measurements": "At this dose the method failed its check. With La, Al and Y, mean shifts from the blank were 0.165 V off, where predicting no shift gives 0.166, though the three came out in the measured order. From the stack with no layer, which wasn't the check's zero, they were 0.05 V off. The measured values were interpolated or scaled from other doses, and the other elements and quantities are unchecked at this one. No measured shift was compared for Cs.", "limits": "There is no silicon channel, gate metal or fixed charge, and the layer was put at the interface by hand. The potentials have no explicit long-range electrostatics. PET-MAD's energies favour large dipoles more than r²SCAN's do, so it probably exaggerates differences between layers. The slab's free faces can set its gap. The melt's height is fixed by an assumed volume for each oxide, which the added thickness mostly repeats.", "note": "This is one small glass. Its step scatters from glass to glass by 0.6 to 1.2 V, depending on the layer, so only the mean of many is a prediction. A state's shares are as the DFT code divides it among the atoms, and another division would give other shares.", "zero_of_the_shifts": "The blank only adds HfO₂ to HfO₂, which should shift nothing, yet its vacuum step lies 0.21 ± 0.05 V from that of the stack with no layer, for an unknown cause. So the zero of these shifts is unsure by about that much, and those from the blank were mostly more negative than the measured ones.", "threshold_shift_of_all_cells_V": {"mean": -1.535, "standard_error": 0.116, "cells": 126, "mean_from_the_stack_with_no_layer": -1.317}, "r2SCAN": {"vacuum_step_hafnia_less_silica_eV": -1.611, "slab_gap_eV": 3.277, "highest_filled_state_shares": {"O": 0.94, "Si": 0.05, "Hf": 0.0, "Cs": 0.01}, "lowest_empty_state_shares": {"O": 0.45, "Si": 0.0, "Hf": 0.48, "Cs": 0.07}, "threshold_shift_V": 0.933, "largest_force_left_eV_per_angstrom": 0.108, "dopants": {"Cs": {"effective_coordination_number": 7.75, "oxygen_bond_angstrom": 3.169, "share_of_its_oxygens_on_Si": 0.67, "share_of_its_oxygens_on_Hf": 0.48}}, "Si_O_Si_bridges": 46, "oxygens_on_one_Si": 5, "O_O_bonds": 0}, "structure_from_the_learned_potentials": {"cell_angstrom": [10.5, 10.5, 28.0], "elements": "O Si O Si O O O O O O Si O Si O O O O Si O Si O O O Si O O Si O O O O Si Si Si O O Si O Si O O O O O O O Si Si Si O Si O Si Si O Si O O O O Si O Si Si O O O O O O Si O O Hf O O O O O O O Hf O O Hf O O Hf Hf Hf Hf O O O O O Hf O O O O O Hf O Hf Hf Hf O Hf O Hf Hf O O O Hf O Hf Hf O O O O Hf O O O O O O Hf O O Hf O O Hf O O Hf Hf O O O Cs O Cs Cs O Cs", "tags": "100011000101101101011011100110011111000111001110001001111000010000000100112112122211122211122211212112212121122112112112212212222112221121122211111111", "positions_angstrom": [[8.83, 0.4, 10.975], [8.499, 0.38, 6.441], [6.005, 5.307, 8.033], [9.253, 5.872, 6.976], [7.407, 2.656, 11.741], [7.193, 3.828, 9.601], [2.183, 1.842, 8.222], [8.112, 10.235, 7.884], [0.698, 2.908, 6.301], [6.426, 9.186, 9.695], [9.8, 2.844, 7.148], [0.211, 5.806, 10.154], [0.946, 1.786, 9.35], [5.594, 0.103, 7.414], [3.806, 4.208, 12.63], [9.777, 8.38, 10.252], [1.512, 9.627, 7.89], [6.272, 9.149, 11.371], [10.091, 1.973, 8.485], [9.388, 6.791, 9.847], [4.579, 4.17, 10.036], [7.318, 10.379, 5.429], [6.756, 1.218, 9.522], [4.71, 4.957, 11.473], [6.449, 0.231, 11.898], [7.854, 5.862, 6.143], [1.434, 7.113, 6.126], [0.036, 9.531, 12.42], [2.769, 8.273, 9.863], [1.994, 0.681, 5.861], [9.397, 4.352, 7.514], [1.25, 9.107, 13.42], [10.084, 9.876, 10.869], [2.415, 4.607, 13.466], [2.358, 8.372, 12.483], [4.638, 8.99, 11.608], [5.011, 2.874, 6.226], [5.503, 6.865, 5.926], [4.252, 7.87, 5.933], [7.111, 8.177, 12.257], [1.569, 10.429, 14.331], [0.761, 0.379, 10.212], [9.069, 6.907, 8.239], [4.816, 9.271, 5.218], [8.195, 6.014, 10.618], [1.03, 3.111, 10.328], [7.706, 4.353, 11.054], [2.5, 8.381, 8.282], [2.096, 2.129, 6.617], [8.59, 2.023, 6.418], [3.437, 7.976, 11.312], [5.71, 4.23, 5.645], [5.738, 3.947, 8.909], [0.321, 4.425, 11.035], [9.321, 4.05, 11.556], [7.391, 1.23, 11.015], [1.22, 4.768, 12.354], [1.685, 7.072, 7.746], [0.053, 6.23, 6.008], [9.991, 10.393, 6.135], [1.025, 9.971, 6.36], [6.293, 4.932, 11.886], [6.66, 10.376, 8.596], [6.28, 5.552, 6.432], [3.852, 8.416, 7.4], [5.303, 1.534, 5.344], [3.381, 3.003, 6.192], [5.571, 2.79, 7.77], [1.128, 8.597, 5.532], [2.007, 3.452, 14.538], [5.718, 0.02, 5.791], [2.946, 6.941, 5.441], [0.991, 8.128, 17.353], [10.318, 6.872, 18.549], [6.518, 9.242, 20.963], [9.909, 5.809, 17.037], [1.185, 0.389, 19.081], [6.515, 3.995, 20.964], [3.508, 7.165, 17.741], [8.268, 3.669, 22.775], [8.268, 8.92, 22.776], [4.766, 5.11, 21.258], [3.584, 8.57, 15.629], [3.01, 0.048, 17.118], [1.185, 9.997, 16.303], [10.016, 9.243, 20.959], [1.274, 1.227, 22.722], [8.266, 10.358, 21.249], [1.047, 3.46, 16.385], [7.898, 9.312, 17.584], [9.963, 1.3, 18.447], [10.02, 1.269, 20.768], [4.768, 1.227, 22.722], [3.014, 3.996, 20.965], [6.264, 10.444, 17.101], [8.217, 0.036, 19.112], [4.768, 10.357, 21.25], [6.198, 7.95, 17.456], [1.265, 3.667, 22.782], [8.458, 7.719, 18.598], [2.153, 5.237, 16.648], [6.517, 6.519, 20.773], [3.016, 7.773, 22.354], [8.286, 5.165, 19.147], [3.016, 2.52, 22.35], [3.06, 1.405, 18.648], [10.017, 2.523, 22.35], [9.699, 3.662, 15.642], [2.261, 7.091, 15.877], [1.262, 8.92, 22.776], [1.267, 5.108, 21.257], [8.649, 4.172, 17.295], [4.815, 2.42, 18.506], [3.019, 1.273, 20.762], [7.94, 2.289, 17.864], [3.03, 5.23, 18.469], [4.762, 3.667, 22.778], [6.652, 6.24, 18.542], [4.429, 8.989, 17.431], [10.02, 3.992, 20.963], [8.26, 1.23, 22.72], [10.311, 3.209, 18.207], [1.273, 6.48, 22.726], [1.265, 10.359, 21.249], [2.466, 3.221, 18.035], [3.021, 6.523, 20.77], [3.015, 9.248, 20.968], [10.016, 6.519, 20.772], [8.268, 6.479, 22.728], [0.776, 1.439, 16.653], [6.353, 1.33, 18.627], [6.515, 1.27, 20.764], [4.768, 8.917, 22.776], [6.518, 7.771, 22.354], [2.678, 6.024, 14.203], [9.588, 10.118, 16.864], [10.017, 7.775, 22.352], [6.96, 5.208, 16.894], [1.233, 5.542, 19.208], [6.515, 2.522, 22.348], [8.269, 5.109, 21.255], [4.767, 6.476, 22.732], [4.66, 10.343, 19.119], [4.944, 5.265, 19.118], [5.672, 6.837, 14.305], [0.841, 8.152, 14.708], [9.2, 6.332, 13.718], [4.048, 1.193, 13.34], [4.023, 6.451, 11.39], [9.137, 1.43, 13.964]]}, "structure_after_r2SCAN": {"cell_angstrom": [10.5, 10.5, 28.0], "elements": "O Si O Si O O O O O O Si O Si O O O O Si O Si O O O Si O O Si O O O O Si Si Si O O Si O Si O O O O O O O Si Si Si O Si O Si Si O Si O O O O Si O Si Si O O O O O O Si O O Hf O O O O O O O Hf O O Hf O O Hf Hf Hf Hf O O O O O Hf O O O O O Hf O Hf Hf Hf O Hf O Hf Hf O O O Hf O Hf Hf O O O O Hf O O O O O O Hf O O Hf O O Hf O O Hf Hf O O O Cs O Cs Cs O Cs", "tags": "100011000101101101011011100110011111000111001110001001111000010000000100112112122211122211122211212112212121122112112112212212222112221121122211111111", "positions_angstrom": [[8.846, 0.417, 10.904], [8.499, 0.38, 6.441], [6.005, 5.307, 8.033], [9.253, 5.872, 6.976], [7.448, 2.675, 11.709], [7.209, 3.837, 9.574], [2.183, 1.842, 8.222], [8.112, 10.235, 7.884], [0.698, 2.908, 6.301], [6.455, 9.19, 9.7], [9.8, 2.844, 7.148], [0.238, 5.82, 10.09], [0.954, 1.791, 9.331], [5.594, 0.103, 7.414], [3.887, 4.268, 12.585], [9.806, 8.388, 10.237], [1.512, 9.627, 7.89], [6.332, 9.178, 11.375], [10.091, 1.973, 8.485], [9.412, 6.806, 9.827], [4.582, 4.169, 10.018], [7.318, 10.379, 5.429], [6.74, 1.223, 9.516], [4.764, 4.996, 11.416], [6.496, 0.254, 11.9], [7.854, 5.862, 6.143], [1.434, 7.113, 6.126], [0.082, 9.598, 12.369], [2.824, 8.311, 9.841], [1.994, 0.681, 5.861], [9.397, 4.352, 7.514], [1.386, 9.279, 13.284], [10.102, 9.898, 10.82], [2.485, 4.701, 13.345], [2.396, 8.408, 12.38], [4.715, 8.996, 11.624], [5.011, 2.874, 6.226], [5.503, 6.865, 5.926], [4.252, 7.87, 5.933], [7.218, 8.227, 12.238], [1.79, 10.63, 14.095], [0.787, 0.388, 10.182], [9.069, 6.907, 8.239], [4.816, 9.271, 5.218], [8.227, 6.027, 10.601], [1.049, 3.122, 10.29], [7.742, 4.362, 11.017], [2.5, 8.381, 8.282], [2.096, 2.129, 6.617], [8.59, 2.023, 6.418], [3.516, 8.011, 11.268], [5.71, 4.23, 5.645], [5.738, 3.947, 8.909], [0.355, 4.443, 10.968], [9.36, 4.071, 11.503], [7.409, 1.245, 10.99], [1.269, 4.798, 12.263], [1.685, 7.072, 7.746], [0.053, 6.23, 6.008], [9.991, 10.393, 6.135], [1.025, 9.971, 6.36], [6.341, 4.952, 11.835], [6.66, 10.376, 8.596], [6.28, 5.552, 6.432], [3.852, 8.416, 7.4], [5.303, 1.534, 5.344], [3.381, 3.003, 6.192], [5.571, 2.79, 7.77], [1.128, 8.597, 5.532], [2.153, 3.55, 14.429], [5.718, 0.02, 5.791], [2.946, 6.941, 5.441], [1.234, 8.34, 17.171], [10.537, 7.078, 18.282], [6.745, 9.467, 20.656], [10.204, 5.978, 16.773], [1.402, 0.55, 18.782], [6.743, 4.22, 20.657], [3.736, 7.384, 17.512], [8.496, 3.894, 22.468], [8.495, 9.146, 22.469], [4.993, 5.335, 20.951], [3.826, 8.693, 15.337], [3.23, 0.221, 16.807], [1.363, 10.185, 16.077], [10.244, 9.468, 20.653], [1.502, 1.452, 22.416], [8.494, 10.583, 20.943], [1.231, 3.7, 16.243], [8.114, 9.511, 17.255], [10.168, 1.5, 18.168], [10.247, 1.494, 20.462], [4.996, 1.452, 22.415], [3.241, 4.222, 20.658], [6.477, 10.638, 16.765], [8.429, 0.222, 18.798], [4.995, 10.582, 20.944], [6.42, 8.146, 17.147], [1.492, 3.892, 22.476], [8.672, 7.922, 18.272], [2.473, 5.403, 16.422], [6.744, 6.745, 20.466], [3.244, 7.998, 22.047], [8.517, 5.39, 18.849], [3.244, 2.745, 22.043], [3.274, 1.579, 18.332], [10.244, 2.748, 22.044], [9.903, 3.868, 15.414], [2.462, 7.275, 15.679], [1.49, 9.145, 22.47], [1.494, 5.333, 20.95], [8.842, 4.365, 17.022], [5.023, 2.569, 17.979], [3.247, 1.498, 20.456], [8.147, 2.473, 17.54], [3.274, 5.419, 18.242], [4.99, 3.892, 22.471], [6.889, 6.466, 18.244], [4.645, 9.167, 17.122], [10.247, 4.217, 20.657], [8.487, 1.455, 22.413], [10.473, 3.412, 17.997], [1.5, 6.705, 22.42], [1.493, 10.584, 20.942], [2.632, 3.412, 17.892], [3.249, 6.748, 20.463], [3.243, 9.473, 20.661], [10.244, 6.744, 20.466], [8.496, 6.704, 22.421], [0.993, 1.656, 16.445], [6.558, 1.517, 18.288], [6.742, 1.495, 20.457], [4.995, 9.142, 22.469], [6.745, 7.996, 22.048], [2.688, 6.164, 13.998], [9.788, 10.314, 16.543], [10.244, 8.0, 22.045], [7.177, 5.417, 16.606], [1.457, 5.756, 18.918], [6.742, 2.747, 22.041], [8.496, 5.334, 20.948], [4.994, 6.702, 22.425], [4.888, 10.556, 18.82], [5.199, 5.458, 18.828], [5.815, 6.742, 14.207], [1.0, 8.404, 14.633], [9.381, 6.618, 13.485], [4.504, 1.39, 13.795], [4.093, 6.484, 11.304], [9.59, 1.76, 13.636]]}, "run_times": ["melt and quench of 2 cells with the learned potential PET-MAD, 64 runs (150 atoms): 2,106 to 4,467 s each on 4 vCPUs (AMD EPYC, Intel Xeon).", "r²SCAN relaxation, 127 runs (150 atoms): 109 to 1,030 s each on 16 vCPUs (AMD EPYC, Intel Xeon).", "HSE06 single point, 4 runs (150 atoms): 405 to 669 s each on 16 vCPUs (AMD EPYC, Intel Xeon)."]}